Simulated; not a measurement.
{"material": "amorphous SiO₂/largely crystalline HfO₂ with an oxide layer of 50% Po and 50% Ta", "family": "dipole layers between amorphous silica and largely crystalline hafnia", "design": {"dopant": "Po", "codopant": "Ta", "share": 50}, "added_cations_1e14_per_cm2": {"Po": 3.63, "Ta": 3.63}, "method": "Learned potentials made this structure. NEP89 quenched the two films, and PET-MAD relaxed them, and then, with every mass set to 25 u, melted the middle of the stack at 5000 K, held it at 3200 K for 4.5 ps, cooled it to 1400 K in 9 ps and then to 100 K, and relaxed it. r²SCAN at 500 eV (PAW, Γ point, dipole correction) then relaxed it for up to 12 steps, towards 0.12 eV/Å. Atoms tagged 0 stayed where the potentials put them, and those tagged 2 moved as one body. The undoped stacks' and crystalline oxides' values were calculated beforehand in the DFT code, with the same PAW files. A threshold shift is the vacuum step of a blank, which is the same stack with a layer of HfO₂, less this stack's.", "check_against_measurements": "This method missed its check: for six elements, differences between mean shifts were 0.32 V off, where 0.25 was allowed and predicting no change gives 0.44. That supports a large change's direction, and not its size. The other quantities are unchecked. No measured shift was compared for Po.", "limits": "There is no silicon channel, gate metal or fixed charge, and the layer was put at the interface by hand. The potentials have no explicit long-range electrostatics. PET-MAD's energies favour large dipoles more than r²SCAN's do, so it probably exaggerates differences between layers. The slab's free faces can set its gap. The melt's height is fixed by an assumed volume for each oxide, which the added thickness mostly repeats.", "note": "This is one small glass. Its step scatters from glass to glass by 0.6 to 1.2 V, depending on the layer, so only the mean of many is a prediction. A state's shares are as the DFT code divides it among the atoms, and another division would give other shares.", "zero_of_the_shifts": "The blank only adds HfO₂ to HfO₂, which should shift nothing, yet its vacuum step lies 0.26 ± 0.05 V from that of the stack with no layer, for an unknown cause. So the zero of these shifts is unsure by about that much, and those from the blank were mostly more negative than the measured ones.", "threshold_shift_of_all_cells_V": {"mean": -0.796, "standard_error": 0.076, "cells": 125, "mean_from_the_stack_with_no_layer": -0.512}, "r2SCAN": {"vacuum_step_hafnia_less_silica_eV": -1.361, "slab_gap_eV": 3.193, "highest_filled_state_shares": {"O": 0.95, "Si": 0.0, "Hf": 0.02, "Ta": 0.01, "Po": 0.02}, "lowest_empty_state_shares": {"O": 0.41, "Si": 0.01, "Hf": 0.01, "Ta": 0.27, "Po": 0.3}, "threshold_shift_V": -0.164, "largest_force_left_eV_per_angstrom": 2.361, "dopants": {"Po": {"effective_coordination_number": 4.21, "oxygen_bond_angstrom": 2.112, "share_of_its_oxygens_on_Si": 0.19, "share_of_its_oxygens_on_Hf": 0.38}, "Ta": {"effective_coordination_number": 4.83, "oxygen_bond_angstrom": 1.924, "share_of_its_oxygens_on_Si": 0.2, "share_of_its_oxygens_on_Hf": 0.45}}, "Si_O_Si_bridges": 43, "oxygens_on_one_Si": 10, "O_O_bonds": 0}, "structure_from_the_learned_potentials": {"cell_angstrom": [10.5, 10.5, 30.0], "elements": "O Si Si O O O Si O O O O Si O Si Si O Si Si O O O Si Si O O O O O O O O O Si O O O Si Si O O O Si O O O O Si O Si O Si O O O O Si O O Si Si O O Si Si O O Si O Si O O O Hf O O Hf O O Hf O O O Hf Hf Hf O O Hf O O Hf O O Hf O O O Hf O O O O O O Hf Hf O O O O O O O O O O O Hf Hf O O O O O O Hf Hf O O Hf O O Hf Hf Hf O O O O Hf O Hf Hf Hf O O O O Ta O Po O O O O O O O O O Ta O O Po O O Ta Po Ta Po", "tags": "11011110011110101111101110110111100101000000001100000110011111001001000012212211222112212211122211111112211121121222122111212212221122222111122111111111111111111111111111", "positions_angstrom": [[1.385, 2.458, 9.741], [2.169, 8.379, 9.489], [0.545, 3.571, 8.984], [10.37, 2.262, 12.05], [0.27, 4.726, 10.063], [7.356, 2.525, 12.115], [4.088, 1.664, 11.751], [4.433, 6.752, 5.397], [5.133, 9.379, 5.893], [5.953, 9.114, 10.208], [4.857, 5.516, 9.614], [9.68, 5.561, 10.879], [8.423, 9.739, 10.637], [8.955, 9.348, 7.034], [5.966, 0.506, 13.817], [5.259, 4.156, 5.453], [7.088, 9.21, 11.4], [6.234, 4.035, 17.019], [5.334, 10.142, 15.024], [7.337, 2.801, 17.155], [8.902, 4.358, 11.619], [8.358, 6.497, 8.288], [0.77, 7.834, 12.292], [4.711, 3.146, 11.506], [2.461, 1.471, 11.832], [4.256, 7.725, 7.835], [8.854, 6.478, 9.825], [6.14, 4.881, 12.679], [6.817, 6.023, 8.211], [4.849, 3.615, 17.685], [3.671, 6.332, 15.355], [6.454, 8.674, 17.502], [4.874, 10.12, 9.504], [9.848, 2.943, 8.01], [9.446, 10.3, 8.248], [1.334, 8.385, 10.879], [4.066, 5.213, 5.831], [1.037, 1.597, 11.08], [5.896, 3.523, 7.864], [5.955, 1.586, 5.938], [10.474, 4.151, 5.721], [6.244, 3.152, 6.318], [1.408, 8.662, 8.071], [2.59, 8.597, 5.83], [10.284, 9.016, 6.108], [8.441, 7.936, 7.608], [6.248, 3.641, 11.637], [8.807, 1.798, 10.126], [6.064, 0.06, 6.552], [7.864, 3.404, 6.131], [1.165, 8.214, 6.538], [2.559, 4.74, 5.384], [1.379, 4.453, 7.887], [4.701, 0.883, 10.483], [3.385, 9.451, 9.552], [1.242, 4.994, 6.335], [0.971, 6.608, 6.367], [2.596, 6.797, 9.464], [8.868, 2.713, 11.504], [9.355, 0.265, 9.816], [4.654, 1.243, 13.194], [6.842, 4.073, 10.186], [9.262, 3.897, 6.796], [3.867, 6.323, 8.624], [5.88, 6.984, 14.358], [5.434, 0.229, 8.052], [4.122, 8.143, 6.236], [0.364, 0.26, 10.449], [6.134, 4.733, 8.925], [9.126, 5.378, 7.437], [7.634, 10.082, 6.395], [3.843, 5.244, 7.43], [4.085, 2.338, 19.112], [5.542, 7.646, 22.8], [5.541, 10.369, 22.606], [0.051, 2.257, 19.283], [9.041, 7.645, 22.798], [7.293, 5.159, 24.561], [0.352, 8.1, 18.367], [8.749, 3.33, 19.643], [9.044, 10.368, 22.607], [0.291, 2.718, 24.611], [9.042, 3.866, 24.188], [9.272, 5.171, 20.391], [7.318, 1.972, 19.183], [3.791, 5.16, 24.561], [9.04, 2.394, 22.798], [5.158, 10.231, 16.957], [3.791, 7.968, 24.613], [7.291, 2.718, 24.616], [8.829, 9.832, 20.445], [0.495, 1.092, 20.896], [0.29, 6.322, 21.094], [9.043, 9.115, 24.19], [0.292, 7.967, 24.612], [0.292, 10.41, 24.563], [9.355, 6.4, 18.864], [2.052, 5.415, 20.522], [3.53, 4.128, 19.946], [2.049, 2.169, 18.745], [7.34, 5.938, 20.713], [7.076, 8.8, 20.355], [8.116, 7.224, 16.41], [0.29, 5.16, 24.561], [2.042, 3.865, 24.188], [7.325, 7.063, 18.53], [3.805, 6.304, 21.107], [1.956, 6.906, 19.117], [7.291, 10.408, 24.563], [5.376, 6.699, 19.118], [5.581, 0.696, 18.883], [9.043, 5.119, 22.604], [0.038, 2.16, 17.176], [2.042, 10.368, 22.606], [5.542, 5.12, 22.605], [5.542, 2.394, 22.8], [7.262, 0.885, 20.97], [5.542, 3.866, 24.188], [7.291, 6.53, 23.087], [3.714, 1.276, 17.17], [10.284, 6.547, 12.01], [0.164, 8.913, 20.444], [2.042, 2.394, 22.798], [1.483, 9.746, 18.507], [3.792, 2.718, 24.614], [3.791, 1.279, 23.089], [5.366, 5.177, 20.421], [7.292, 7.967, 24.615], [2.041, 5.119, 22.605], [2.042, 9.115, 24.189], [1.536, 7.024, 16.635], [1.796, 1.187, 15.137], [0.291, 6.53, 23.087], [5.542, 9.116, 24.19], [0.29, 1.279, 23.088], [2.041, 7.646, 22.796], [3.792, 10.409, 24.564], [0.594, 4.056, 20.039], [7.058, 1.527, 14.48], [1.944, 10.054, 20.407], [10.238, 9.005, 16.504], [7.291, 1.28, 23.089], [3.791, 6.53, 23.087], [5.415, 9.976, 20.577], [1.881, 7.347, 13.377], [7.946, 9.062, 14.642], [8.853, 8.795, 18.504], [9.029, 0.817, 19.108], [5.007, 5.293, 14.158], [3.311, 4.73, 13.553], [0.803, 9.826, 14.858], [7.4, 7.78, 12.094], [6.943, 5.277, 17.697], [7.401, 0.357, 16.843], [3.705, 9.074, 20.415], [9.05, 3.467, 14.92], [5.854, 4.246, 15.429], [2.221, 3.909, 16.189], [9.67, 0.534, 15.009], [10.414, 9.015, 13.05], [1.951, 2.178, 16.707], [3.791, 1.126, 20.848], [3.768, 8.816, 17.228], [7.878, 7.158, 14.05], [5.954, 3.211, 19.996], [6.598, 10.221, 12.55], [8.506, 1.962, 15.627], [3.494, 6.884, 17.579], [8.23, 9.166, 16.574], [1.811, 5.691, 14.803]]}, "structure_after_r2SCAN": {"cell_angstrom": [10.5, 10.5, 30.0], "elements": "O Si Si O O O Si O O O O Si O Si Si O Si Si O O O Si Si O O O O O O O O O Si O O O Si Si O O O Si O O O O Si O Si O Si O O O O Si O O Si Si O O Si Si O O Si O Si O O O Hf O O Hf O O Hf O O O Hf Hf Hf O O Hf O O Hf O O Hf O O O Hf O O O O O O Hf Hf O O O O O O O O O O O Hf Hf O O O O O O Hf Hf O O Hf O O Hf Hf Hf O O O O Hf O Hf Hf Hf O O O O Ta O Po O O O O O O O O O Ta O O Po O O Ta Po Ta Po", "tags": "11011110011110101111101110110111100101000000001100000110011111001001000012212211222112212211122211111112211121121222122111212212221122222111122111111111111111111111111111", "positions_angstrom": [[1.353, 2.42, 9.719], [2.137, 8.341, 9.511], [0.545, 3.571, 8.984], [10.386, 2.21, 12.033], [0.298, 4.703, 10.087], [7.362, 2.431, 12.058], [4.093, 1.65, 11.651], [4.433, 6.752, 5.397], [5.133, 9.379, 5.893], [5.936, 8.998, 10.011], [4.858, 5.523, 9.613], [9.681, 5.514, 10.885], [8.416, 9.644, 10.589], [8.955, 9.348, 7.034], [5.886, 0.317, 13.629], [5.259, 4.156, 5.453], [7.031, 9.076, 11.215], [6.296, 3.469, 16.944], [5.12, 9.927, 14.717], [7.629, 2.575, 16.901], [8.916, 4.294, 11.62], [8.358, 6.497, 8.288], [0.799, 7.691, 12.368], [4.725, 3.112, 11.353], [2.482, 1.44, 11.769], [4.256, 7.725, 7.835], [8.879, 6.44, 9.82], [6.145, 4.66, 12.789], [6.817, 6.023, 8.211], [5.236, 2.283, 17.335], [3.565, 5.775, 15.646], [5.981, 8.324, 17.331], [4.839, 10.062, 9.446], [9.848, 2.943, 8.01], [9.446, 10.3, 8.248], [1.348, 8.273, 10.945], [4.066, 5.213, 5.831], [1.04, 1.544, 11.055], [5.896, 3.523, 7.864], [5.955, 1.586, 5.938], [10.474, 4.151, 5.721], [6.244, 3.152, 6.318], [1.408, 8.662, 8.071], [2.59, 8.597, 5.83], [10.284, 9.016, 6.108], [8.441, 7.936, 7.608], [6.256, 3.559, 11.606], [8.82, 1.724, 10.121], [6.064, 0.06, 6.552], [7.864, 3.404, 6.131], [1.165, 8.214, 6.538], [2.559, 4.74, 5.384], [1.379, 4.453, 7.887], [4.728, 0.8, 10.458], [3.338, 9.43, 9.568], [1.242, 4.994, 6.335], [0.971, 6.608, 6.367], [2.57, 6.763, 9.438], [8.885, 2.644, 11.497], [9.363, 0.202, 9.818], [4.718, 1.31, 13.085], [6.859, 4.108, 10.199], [9.262, 3.897, 6.796], [3.867, 6.323, 8.624], [5.512, 6.864, 14.026], [5.434, 0.229, 8.052], [4.122, 8.143, 6.236], [0.373, 0.184, 10.458], [6.134, 4.733, 8.925], [9.126, 5.378, 7.437], [7.634, 10.082, 6.395], [3.843, 5.244, 7.43], [3.789, 1.719, 18.946], [5.156, 6.927, 22.488], [5.155, 9.65, 22.294], [-0.382, 1.663, 19.051], [8.656, 6.927, 22.486], [6.908, 4.441, 24.249], [-0.146, 7.32, 18.085], [8.31, 2.681, 19.516], [8.658, 9.65, 22.295], [-0.095, 2.0, 24.299], [8.656, 3.148, 23.876], [8.854, 4.555, 20.115], [6.889, 1.395, 18.83], [3.405, 4.441, 24.249], [8.654, 1.676, 22.486], [4.882, 9.968, 16.646], [3.405, 7.249, 24.301], [6.906, 1.999, 24.305], [8.514, 9.317, 20.161], [0.005, 0.4, 20.608], [-0.082, 5.639, 20.788], [8.657, 8.397, 23.878], [-0.094, 7.249, 24.301], [-0.093, 9.692, 24.252], [8.9, 5.839, 18.578], [1.681, 4.769, 20.16], [3.234, 3.601, 19.21], [1.677, 1.265, 18.663], [6.948, 5.411, 20.522], [6.769, 8.173, 20.106], [7.432, 6.775, 16.22], [-0.095, 4.442, 24.249], [1.657, 3.147, 23.876], [6.924, 6.649, 18.347], [3.434, 5.567, 20.769], [1.516, 6.309, 18.887], [6.906, 9.69, 24.252], [4.924, 6.295, 18.849], [5.19, 0.05, 18.713], [8.658, 4.401, 22.292], [-0.224, 1.652, 17.024], [1.657, 9.65, 22.294], [5.157, 4.401, 22.293], [5.157, 1.676, 22.489], [6.858, 0.251, 20.641], [5.157, 3.148, 23.876], [6.906, 5.812, 22.776], [3.41, 0.937, 16.988], [10.214, 6.488, 12.06], [-0.142, 8.349, 20.082], [1.657, 1.676, 22.487], [1.046, 9.003, 17.981], [3.406, 2.0, 24.302], [3.406, 0.561, 22.777], [5.071, 4.588, 20.075], [6.907, 7.249, 24.303], [1.655, 4.401, 22.293], [1.656, 8.397, 23.877], [1.306, 6.675, 16.42], [1.4, 0.702, 15.025], [-0.095, 5.811, 22.775], [5.157, 8.398, 23.878], [-0.095, 0.561, 22.776], [1.656, 6.928, 22.485], [3.406, 9.691, 24.253], [0.201, 3.504, 19.544], [7.071, 1.152, 14.355], [1.55, 9.567, 19.89], [9.661, 7.998, 16.193], [6.905, 0.562, 22.778], [3.406, 5.812, 22.775], [5.075, 9.289, 20.256], [1.858, 7.077, 13.435], [7.657, 8.739, 14.427], [8.488, 8.282, 18.257], [8.636, 0.253, 18.778], [4.88, 5.059, 14.19], [3.254, 4.511, 13.529], [0.653, 9.172, 15.2], [7.265, 7.592, 11.853], [6.488, 4.55, 18.111], [7.026, -0.0, 16.677], [3.329, 8.478, 19.68], [9.329, 2.711, 14.529], [5.95, 4.135, 15.452], [1.788, 3.459, 16.053], [9.424, -0.157, 15.463], [10.518, 8.855, 13.192], [1.639, 1.686, 16.532], [3.373, 0.42, 20.545], [3.398, 8.673, 16.68], [7.468, 6.918, 13.783], [5.447, 2.612, 19.801], [6.472, 10.038, 12.359], [8.514, 1.503, 15.53], [3.202, 6.959, 17.616], [7.849, 8.741, 16.41], [1.737, 5.378, 14.805]]}, "run_times": ["melt and quench of 2 cells with the learned potential PET-MAD, 64 runs (170 atoms): 2,126 to 9,686 s each on 4 vCPUs (AMD EPYC, Intel Xeon).", "r²SCAN relaxation, 126 runs (170 atoms): 477 to 2,727 s each on 16 vCPUs (AMD EPYC, Intel Xeon).", "HSE06 single point, 4 runs (170 atoms): 732 to 1,342 s each on 16 vCPUs (AMD EPYC, Intel Xeon)."]}